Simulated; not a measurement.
{"formula": "CoFeS3", "space_group": "Cmc2_1", "property": "plasma frequency and Fermi velocity", "method": {"name": "r²SCAN", "program": "The DFT code and BoltzTraP2 26.3.1", "known_error": "In our tests on 28 metals, its plasma frequencies missed the measured ones by 13% in the median and were mostly too high, most of all in the magnets Fe and FeSn, at 1.7 and 2.6 times the measured."}, "notes": ["The sums over the Fermi surface are at 300 K, without spin–orbit coupling. The plasma frequency is Drude's, unscreened. All electrons are taken to have one mean free path λ, which isn't calculated. Correlations that make electrons heavier are left out.", "These are the figures of the magnetic order that is given, and can change much with that order.", "The remaining notes are on the crystal's structure and ground state.", "Without a U, r²SCAN can turn an insulating sulfide or selenide with moments into a metal, as r²SCAN did GaV₄S₈ in our tests, though most such metals had no gap in HSE06 either.", "r²SCAN can give a metal moments that are too large, or that the real one lacks, and can choose the wrong order."], "caution": "Some of these results are doubtful; see the notes after them.", "values": {"plasma_frequency_eV": 1.57, "rms_fermi_velocity_1e5_m_per_s": 2.26, "resistivity_times_mean_free_path_1e-16_ohm_m2": 49.4, "lowest_plasma_frequency_eV": 0.42, "highest_plasma_frequency_eV": 2.15, "resistivity_times_mean_free_path_along_best_axis_1e-16_ohm_m2": 29.7, "resistivity_times_mean_free_path_along_worst_axis_1e-16_ohm_m2": 530}, "structure": {"cell": {"a": 3.312, "b": 17.487, "c": 4.623}, "sites": [["Co", "4a", 0, 0.0226, 0], ["Fe", "4a", 0, 0.3266, 0.0095], ["S", "4a", 0, 0.1341, 0.2157], ["S", "4a", 0, 0.2105, 0.8112], ["S", "4a", 0, 0.4446, 0.1977]], "relaxed_in": "r²SCAN", "starting_structure": "a calculated one from the Alexandria database"}, "ground_state": {"method": "r²SCAN", "program": "dft", "energy_above_hull_meV_per_atom": 118, "magnetic_order": "antiferromagnetic"}, "notes_on_the_results": {"notes": ["The plasma frequency is 2.15 eV along a, 1.60 along c and 0.42 along b, with a root mean square of 1.57. On their own k-mesh, these sums have 0.25 states per eV and atom at the Fermi level.", "The resistivity times λ is 29.7 × 10⁻¹⁶ Ω m² along a, 39.7 along c and 530 along b, with a harmonic mean of 49.4.", "These figures aren't quite converged: between the two densest k-meshes that were used, the lowest, the middle and the highest plasma frequency differ by 0.00, 0.02 and 0.11 eV, and their root mean square by 4%.", "A check of the slopes at some points suggests that the interpolation makes the plasma frequency about 5% too low."]}, "run_times": {"this_property": ["r²SCAN single point with band energies, 48 runs (20 atoms, 320 k-points, spin-polarised): from 38 s (bands at 84 k-points) to 2.5 min (bands at 320 k-points) on 16 vCPUs, summing to 87 min.", "BoltzTraP2, band interpolation and Boltzmann transport, 4 runs (20 atoms, 12 bands): from 3 s (84 irreducible k-points) to 12 s (1,575 irreducible k-points) on 4 vCPUs (Intel Xeon), summing to 25 s.", "BoltzTraP2, band interpolation and Boltzmann transport, 2 runs (20 atoms, 12 bands): 43 s (4,340 irreducible k-points) and 7.3 min (12,013 irreducible k-points) on 32 vCPUs (AMD EPYC).", "Together these used 28 vCPU-hours."]}}